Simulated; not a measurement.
{"formula": "Sr3Ag2Sb3", "space_group": "Cmcm", "property": "Mössbauer parameters", "of": {"nucleus": "121Sb"}, "method": {"name": "r²SCAN+rVV10", "program": "dft", "known_error": "In our tests its isomer shifts missed 16 measured ones by 0.5 mm/s on average, and its quadrupole couplings missed 83 measured ones of various elements, three of them Sb's, by 10% in the median."}, "notes": ["The parameters are for atoms at rest. Velocities are for the γ ray of 37.13 keV. The coupling is eQVzz, for the ground level's tabulated quadrupole moment Q of −543 mb (Stone, IAEA, INDC(NDS)-0833, 2021). A site's number counts its element's sites in the structure's order.", "The isomer shift is against InSb, from the density at the nucleus by a straight line that is fitted to the measured shifts of 16 sites. In our tests that line put InSb itself at +0.47 mm/s, and not at zero. How well it ranks similar crystals hasn't been tested.", "Spin–orbit coupling is left out, which can move the gradients at and beside Sb. In our tests it moved some heavy elements' by next to nothing, and Bi's in Bi₂Se₃ by over half.", "Where the asymmetry is near 1, the signs and Vzz's axis say little."], "structure": {"cell": {"a": 4.745, "b": 12.107, "c": 16.162}, "sites": [["Sr", "4c", 0, 0.1488, 0.25], ["Sr", "8f", 0, 0.419, 0.1026], ["Ag", "8f", 0, 0.2736, 0.6007], ["Sb", "4c", 0, 0.8541, 0.25], ["Sb", "8f", 0, 0.1252, 0.0475]], "relaxed_in": "r²SCAN+rVV10", "starting_structure": "a calculated one from the Alexandria database"}, "values": {"sites": {"Sb1": {"isomer_shift_mm_per_s": 1.19, "quadrupole_coupling_mm_per_s": 7.07, "Vzz_1e21_V_per_m2": -16.1, "asymmetry": 0.42, "Vzz_axis": "along a"}, "Sb2": {"isomer_shift_mm_per_s": 0.38, "quadrupole_coupling_mm_per_s": -6.25, "Vzz_1e21_V_per_m2": 14.3, "asymmetry": 0.83, "Vzz_axis": "at 60° to its shortest bond (to Ag)"}}, "mean_isomer_shift_mm_per_s": 0.65}, "ground_state": {"method": "r²SCAN+rVV10", "program": "dft", "energy_above_hull_meV_per_atom": 95, "magnetic_order": "none"}, "notes_on_the_results": {"notes": ["By Löwdin's projections, Sb1's valence shell holds 1.50 s and 3.97 p electrons, of which the p orbital along the axis of Vzz holds 1.40 electrons, and the two across it 1.29 each on average; Sb2's valence shell holds 1.57 s and 3.89 p electrons, of which the p orbital along the axis of Vzz holds 1.18 electrons, and the two across it 1.35 each on average. These counts move charge from anions to cations, so they compare only between sites with like neighbours, and to about 0.03 electron. In our tests an imbalance of under 0.2 electron followed the gradient poorly. In a few test crystals an s electron was worth about −19 mm/s of shift, and a p electron +1."]}, "run_times": {"this_property": ["r²SCAN+rVV10 single point with electric field gradients, 2 runs (16 atoms): 22 s (192 k-points) and 32 s (480 k-points) on 16 vCPUs (Intel Xeon).", "r²SCAN+rVV10 single point (16 atoms, 192 k-points): 40 s on 16 vCPUs (Intel Xeon).", "Together these used 25 vCPU-minutes."]}}